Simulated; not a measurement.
{"fragment": "I", "formula": "I", "face": "W(110)", "about": "Part of a network of reactions for the thermal atomic layer deposition of W on itself. The slab was cut from the crystal at rev-vdW-DF2's lattice (a = 3.172 Å), and is 6.7 Å thick, with its lowest 50% of atoms held. In rev-vdW-DF2's tests of this slab with Cl, CO and an adatom, a finer k-mesh than the energies' moved an energy of adsorption by up to 0.04 eV (2.1%), a wider cell (where the site was the same) by 0.010 eV (0.5%), and more held layers by 0.02 eV (0.8%), where the percentages are of those energies' mean size.", "method": "Plane-wave PAW DFT. rev-vdW-DF2 made the structures and vibrations, from starts that learned potentials proposed, and r²SCAN+rVV10, optB88-vdW and RPBE are single points on those structures. optB88-vdW is close kin to rev-vdW-DF2, so their agreement shows little, and RPBE has no dispersion, so it binds large fragments too weakly. A star marks what is adsorbed. Each fragment is alone in its cell on a clean face, where a film that grows is crowded and rough. Energies are electronic, with no zero-point energy unless they say so. The slab is W64, with its lowest 32 atoms held, in a cell of 1.14 nm² by 22.5 Å, with a dipole correction. Its k-mesh is 3×3 for structures and 3×3 for energies, which are extrapolated from a Gaussian smearing of 0.2 eV. Each energy had a search for lower electronic states. rev-vdW-DF2's also tested for a magnet, and the other methods have spin only where it found one. Free molecules and solids were relaxed in rev-vdW-DF2 too, in cells and meshes of their own, and each method has one cutoff for them and the slab. Atoms count as bonded within 1.22 times the sum of their covalent radii plus 0.1 Å, and hollows of different stacking aren't told apart. Wavenumbers are with the slab held still, so by the reduced mass the stretch of a bond to one of its atoms is too low, by up to about half where that atom is much the lighter.", "search": "The learned potential PET-MAD relaxed 32 starts, which were made by docking it at random sites. Another learned potential relaxed 48 more starts. DFT relaxed 2 of the proposed structures.", "known_errors": ["Against 9 binding energies of H, O and small molecules on Ru, Rh and Ir, derived from measurements, the mean absolute error was 0.33 eV (29% of the mean size) in rev-vdW-DF2, 0.49 (43%) in r²SCAN+rVV10, 0.33 (29%) in optB88-vdW and 0.29 (25%) in RPBE. In rev-vdW-DF2, all of them were too strong. RPBE's error is mostly that of NH₃ and two alkanes, which it binds too weakly or not at all. In rev-vdW-DF2, 7 differences between them of over 0.2 eV (0.61 on average) were 25% off, and 100% had the right sign. So rev-vdW-DF2 missed our pass mark (0.2 eV and 25%, with differences under 50% off and 85% right in sign). Trends between faces are barely tested. No measured case had a halogen, a precursor or a large ligand, or was on Mo or a compound.", "A random 75 early fragments were searched again, about three times as hard and from another seed. In rev-vdW-DF2 that found a state over 0.1 eV lower (3% of a mean formation energy) in 6 of them, by at most 0.8 eV. The larger ones among them had had about 50 to 65 starts on PET-MAD, where later ones have 112."], "adsorption_energy_eV": {"reaction": "I(g) → I*", "unpaired_electrons_in_the_gas": 1, "rev-vdW-DF2": -3.64, "r²SCAN+rVV10": -3.85, "optB88-vdW": -3.56, "RPBE": -3.01, "range": "0.84 eV, 24% of their mean size (0.29 eV without RPBE)", "signs": "agree"}, "formation_energy_eV": {"reaction": "HI(g) → I* + 0.5 H2(g)", "rev-vdW-DF2": -2.51, "r²SCAN+rVV10": -2.76, "optB88-vdW": -2.48, "RPBE": -1.97, "range": "0.79 eV, 33% of their mean size (0.28 eV without RPBE)", "signs": "agree"}, "desorption": {"about": "Whole, by detailed balance with an ideal gas, assuming that every collision sticks with no barrier, on 15 sites a nm². It may react sooner. The adsorbate's atoms vibrate harmonically on a rigid slab, with imaginary modes and those under 50 cm⁻¹ raised to that, which understates the entropy of what is loosely bound.", "°C": [200, 300, 400], "rev-vdW-DF2_zero_point_change_on_adsorbing_eV": 0.02, "free_energy_of_adsorption_at_10_Pa_eV": {"rev-vdW-DF2": [-2.63, -2.42, -2.21], "r²SCAN+rVV10": [-2.84, -2.63, -2.43], "optB88-vdW": [-2.55, -2.34, -2.13], "RPBE": [-2.0, -1.79, -1.58]}, "log10_rate_constant_per_s": {"rev-vdW-DF2": [-24.1, -17.5, -12.8], "r²SCAN+rVV10": [-26.4, -19.3, -14.4], "optB88-vdW": [-23.3, -16.8, -12.2], "RPBE": [-17.4, -11.9, -8.1], "range": [9.0, 7.4, 6.3], "range_without_RPBE": [3.1, 2.5, 2.2]}}, "in_rev-vdW-DF2": {"bonded": "I to 3 W", "bonds_to_the_slab_Å": {"I1–W(s)": [2.83, 2.88, 2.88]}, "bader_charge_e": -0.35, "work_function_eV": {"clean": 5.02, "with_it": 4.71}, "d_band_centre_of_the_bonded_atoms_when_clean_eV": 0.0, "largest_move_of_a_slab_atom_Å": 0.08, "wavenumbers_cm-1": "63 69 125", "structure_Å": "I1 0.00 0.00 2.31; W(s) -1.38 0.97 0.03; W(s) -0.40 -1.69 0.02; W(s) 1.46 0.94 0.02"}, "run_times": ["a search for a fragment's poses with the learned potential PET-MAD (65 atoms): 37 s on 16 vCPUs (Intel Xeon).", "relaxations with a learned potential, and not DFT (65 atoms): 3 s on one shared H100.", "rev-vdW-DF2 relaxation of a slab, 3 runs (64 to 65 atoms): 78 to 177 s each on 16 vCPUs (AMD EPYC, Intel Xeon).", "rev-vdW-DF2 single point on a slab, with a search for lower electronic states, 3 runs (64 to 65 atoms): 35 to 337 s each on 16 vCPUs (AMD EPYC).", "r²SCAN+rVV10 single point on a slab, with a search for lower electronic states, 2 runs (64 to 65 atoms): 196 to 879 s each on 16 vCPUs (Intel Xeon).", "optB88-vdW single point on a slab, with a search for lower electronic states, 2 runs (64 to 65 atoms): 65 to 75 s each on 16 vCPUs (AMD EPYC).", "RPBE single point on a slab, with a search for lower electronic states, 2 runs (64 to 65 atoms): 36 to 37 s each on 16 vCPUs (AMD EPYC).", "rev-vdW-DF2 force constants of an adsorbate by finite differences in the DFT code (65 atoms): 851 s on 16 vCPUs (Intel Xeon)."]}